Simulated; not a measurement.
{"formula": "CrRu3", "space_group": "Pmm2", "property": "Mössbauer parameters", "of": {"nucleus": "99Ru"}, "method": {"name": "r²SCAN", "program": "dft", "known_error": "In our tests its isomer shifts missed 11 measured ones by 0.06 mm/s on average, of a range of 1.9."}, "notes": ["The parameters are for atoms at rest. Velocities are for the γ ray of 89.4 keV. The coupling is eQVzz, for the excited level's tabulated quadrupole moment Q of +231 mb (Stone, IAEA, INDC(NDS)-0833, 2021). A site's number counts its element's sites in the structure's order.", "The hyperfine field rests on the calculated magnetic order, leaves out its orbital and dipolar parts, which can be as large, and isn't given as a value. In our tests on two oxides, with parallel spins, it was 0.9 and 2.9 times the measured one.", "The isomer shift is against Ru metal, from the density at the nucleus by a straight line that is fitted to the measured shifts of 11 sites. Four of those are complex ions, which we calculated in salts of our own choice. We haven't compared this nucleus's calculated couplings with measured ones.", "The gradients are those of the magnetic state, whose order, uneven filling of the orbitals or slight distortion can give a site a gradient or an asymmetry that the structure's symmetry forbids.", "Where the asymmetry is near 1, the signs and Vzz's axis say little.", "The remaining notes are on the crystal's structure and ground state.", "r²SCAN puts the magnetic metals Cr, Fe and Co too low in energy beside many of their compounds, so one that has been made can seem unstable, most of all where that element is among its competing phases.", "r²SCAN can give a metal moments that are too large, or that the real one lacks, and can choose the wrong order."], "caution": "The crystal's structure or ground state is in some doubt; see the notes after the results.", "values": {"sites": {"Ru1": {"isomer_shift_mm_per_s": 0.1, "quadrupole_coupling_mm_per_s": 0.02, "Vzz_1e21_V_per_m2": 0.21, "asymmetry": 0.34, "Vzz_axis": "along a (towards a neighbouring Ru)", "contact_hyperfine_field_T": null}, "Ru2": {"isomer_shift_mm_per_s": 0.05, "quadrupole_coupling_mm_per_s": 0.03, "Vzz_1e21_V_per_m2": 0.43, "asymmetry": 0.95, "Vzz_axis": "along c", "contact_hyperfine_field_T": null}, "Ru3": {"isomer_shift_mm_per_s": 0.06, "quadrupole_coupling_mm_per_s": 0.08, "Vzz_1e21_V_per_m2": 0.99, "asymmetry": 0.49, "Vzz_axis": "along c", "contact_hyperfine_field_T": null}}, "mean_isomer_shift_mm_per_s": 0.07}, "structure": {"cell": {"a": 2.71, "b": 4.258, "c": 4.625}, "sites": [["Cr", "1a", 0, 0, 0], ["Ru", "1b", 0, 0.5, 0.3343], ["Ru", "1c", 0.5, 0, 0.4985], ["Ru", "1d", 0.5, 0.5, 0.8483]], "relaxed_in": "r²SCAN", "starting_structure": "a calculated one from the Alexandria database"}, "ground_state": {"method": "r²SCAN", "program": "dft", "energy_above_hull_meV_per_atom": 47, "magnetic_order": "antiferromagnetic"}, "notes_on_the_results": {"notes": ["At Ru1 the calculation gives a contact hyperfine field of zero.", "At Ru2 the calculation gives a contact hyperfine field of zero.", "At Ru3 the calculation gives a contact hyperfine field of zero.", "By Löwdin's projections, Ru1's d orbitals hold 7.21 electrons, and dxy + dx²−y² − (dxz + dyz)/2 − dz² is +0.06, with z along the axis of Vzz; Ru2's d orbitals hold 7.25 electrons, and dxy + dx²−y² − (dxz + dyz)/2 − dz² is −0.13, with z along the axis of Vzz; Ru3's d orbitals hold 7.27 electrons, and dxy + dx²−y² − (dxz + dyz)/2 − dz² is +0.10, with z along the axis of Vzz. These counts move charge from anions to cations, so they compare only between sites with like neighbours, and to about 0.03 electron. A positive imbalance makes Vzz more positive, but uneven p orbitals, which aren't counted, often outweigh it.", "The remaining notes are on the crystal's structure and ground state.", "Another structure of this formula, one built by analogy with a form of MnRu₃, in space group P6_3/mmc, lies 6 meV per atom below the crystal."]}, "run_times": {"this_property": ["r²SCAN single point with electric field gradients, 2 runs (8 atoms, spin-polarised): 51 s (2,000 k-points) and 94 s (16×16×16 k-mesh) on 16 vCPUs (Intel Xeon).", "r²SCAN single point (8 atoms, 864 k-points, spin-polarised): 52 s on 16 vCPUs (Intel Xeon).", "Together these used 53 vCPU-minutes."]}}